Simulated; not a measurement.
{"formula": "EuThV2O8", "space_group": "I-4m2", "property": "band gap", "method": {"name": "HSE06, without phonons or spin–orbit coupling", "program": "our DFT code", "known_error": "In our tests on three rock-salt chalcogenides of divalent europium, HSE06's gap was 1 to 1.5 eV narrower than the measured one, and we have no test on its other compounds."}, "notes": ["The least direct gap is taken within one spin.", "With divalent europium this gap depends on the code: VASP's is usually about 0.3 eV narrower than our DFT code's.", "HSE06 with spin–orbit coupling isn't set up here for magnets.", "Spin–orbit coupling, which is left out, may change this gap.", "Coordinates of k are in the reciprocal axes of the conventional cell.", "The remaining notes are on the crystal's structure and ground state.", "r²SCAN can make the volume of a compound of divalent Eu 5% too small.", "r²SCAN can choose the wrong magnetic order in a metal."], "caution": "The crystal's structure or ground state is in some doubt; see the notes after the results.", "values": {"band_gap_eV": 0.41, "gap_type": "indirect", "valence_top_at": "zone-boundary point k = (0.5, 0.5, 0.5)", "conduction_bottom_at": "Γ", "least_direct_gap_eV": 0.55, "least_direct_gap_at": "Γ", "band_gap_with_spin_orbit_eV": null}, "structure": {"cell": {"a": 7.353, "c": 6.466}, "sites": [["Eu", "2a", 0, 0, 0], ["Th", "2c", 0, 0.5, 0.25], ["V", "2b", 0, 0, 0.5], ["V", "2d", 0, 0.5, 0.75], ["O", "8i", 0.1845, 0, 0.6644], ["O", "8i", 0.3238, 0, 0.0756]], "relaxed_in": "r²SCAN", "starting_structure": "a calculated one, made by putting other elements into a structure from the Materials Project or the Crystallography Open Database and relaxing it with the learned potential PET-OMat"}, "ground_state": {"method": "r²SCAN", "program": "our DFT code", "energy_above_hull_meV_per_atom": 0, "band_gap_eV": 0.0, "band_gap_with_spin_orbit_eV": 0.0, "magnetic_order": "ferromagnetic"}, "notes_on_the_results": {"notes": ["Both edges belong to the majority spin.", "The remaining notes are on the crystal's structure and ground state.", "r²SCAN puts europium's filled 4f states too high, which often closes a gap, and then makes its magnetic order unreliable. In that functional the crystal's electrons nearly fill whole bands, so the real one may well be a semiconductor.", "Spin–orbit coupling takes the ground state's density of states at the Fermi level from 0.25 to 0.56 per eV per atom. So large a change may come from a sharp peak, and is then unreliable."]}, "run_times": {"this_property": ["Our DFT code, HSE06 single point with band energies, 3 runs (12 atoms, 5×5×5 k-mesh, spin-polarised): from 3.4 min (bands at 3 k-points) to 7.3 min (bands at 6 k-points) on 16 vCPUs, summing to 15 min.", "Our DFT code, PBEsol+U single point (12 atoms, 3×3×3 k-mesh, spin-polarised): 8 s on 4 vCPUs (AMD EPYC).", "Our DFT code, PBEsol+U search for the lowest filling of the orbitals (12 atoms, 3×3×3 k-mesh, spin-polarised, light settings): 23 s on 4 vCPUs (Intel Xeon).", "Our DFT code, PBEsol+U single point (12 atoms, 3×3×3 k-mesh, spin-polarised): 11 s on 4 vCPUs (Intel Xeon).", "Together these used 4.1 vCPU-hours."]}}